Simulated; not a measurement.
{"material": "amorphous La₀.₆Al₀.₄O₁.₅ on monolayer MoS₂", "family": "amorphous insulators on monolayer channels", "design": {"channel": "MoS2", "host": "La", "guest": "Al", "share": 0.4, "nitrogen": 0}, "what": "one periodic stack of amorphous La₀.₆Al₀.₄O₁.₅ and monolayer MoS₂, with two interfaces", "formula": "Al18La26Mo12H8O70S24", "method": "A stack is periodic, with one perfect trigonal prismatic sheet of 12 formula units between the two faces of a film of the insulator. The film was melted and quenched alone by the learned potential PET-MAD, with every mass set to 25 u, and four hydrogens on each face, which extra anions balance (two H₂O in an oxide). Restraints kept it within 21 Å, the anions apart, and each hydrogen on an anion near its face. That potential, with D3's dispersion, laid the sheet on the film and set the stack's height. Then r²SCAN+rVV10 relaxed its atoms for up to about eight steps at Γ, and r²SCAN at one other k-point lined up the sheet and the film's middle by the potentials at their atoms. The insulator's edges are medians over 6 cells of the glass alone, which PET-MAD quenched and r²SCAN relaxed. They are from PBE0 with 1/ε∞ of exact exchange, in one snapshot of PET-MAD's zero-point and 300 K vibrations. The sheet is cut from the 2H crystal, as r²SCAN+rVV10 relaxes that. Its edges are the free sheet's in HSE06, each moved as spin–orbit coupling moves r²SCAN's. The code is our DFT code, but for the crystal, the spin–orbit shifts and the glass's ε∞, which are VASP's.", "check_against_measurements": {"summary": "This method failed its check, against 20 barriers for holes by photoemission on MoS₂ and WS₂ of one or more layers. A change of insulator was 1.31 eV off (root mean square), where 0.5 was allowed and predicting no change gives 1.28. The values were 1.0 eV off, and the worst, one each of TiO₂ and ZnO, 2.5 eV. Three changes of channel on silica were 0.95 eV off, against 0.57. Six conduction edges by internal photoemission were from 0.4 eV too low to 1.4 eV too high. These figures are from before hydrogen was tethered to the anions in the melt. The channel's gap, which the barrier for electrons subtracts, is unchecked, as are the density, the permittivity and the bonds.", "properties": {}}, "caveats": ["The barriers rest on the dipoles of the film's faces, which the potential and the assumed amount of hydrogen set, and the standard errors leave that out. The potential feels no long-range field, and nothing keeps a film unpolarised. So a stack's barriers are for the film's middle, between faces whose own can differ by 2 eV. An insulator that is grown on a sheet may meet it quite differently, and its screening of the sheet's gap isn't included.", "A stack has a gap if r²SCAN gives it over 0.3 eV at its one k-point. The others are averaged in, and the mean is unsound if they are the majority.", "By our own rule, a cell is partly crystallised if its cations' strongest Bragg peak is over half a perfect crystal's. Glassy ones have 0.15 to 0.4 of it, and some lie between.", "The hybrid's gaps of these glasses can miss those of real films by about 2 eV either way. Silica's is 9.9 eV against a measured 8.9 (Afanas'ev and Stesmans, 2000).", "The quick quench leaves defects in some films, such as molecules of water, or silicon with under four anions."], "this_stack": {"electron_barrier_ev": 3.514, "hole_barrier_ev": 0.366, "r2scan_gap_at_one_k_point_ev": 1.116}, "mean_of_all_stacks": {"electron_barrier_ev": 3.421, "hole_barrier_ev": 0.458, "percent_with_a_gap": 100.0}, "partly_crystallised": false, "strongest_bragg_peak_of_the_cations": 0.175, "closest_pair_across_without_hydrogen": {"atoms": "S–O", "angstrom": 2.97}, "hydrogens_on_no_anion": 0, "oxygens_with_two_or_more_hydrogens": 0, "quench_ps": 15.6, "structure_from_learned_potential": {"lattice_angstrom": [[11.0, 0.0, 0.0], [-5.5, 9.526, 0.0], [0.0, 0.0, 25.13]], "sites_fractional": [["Mo", 0.1631, 0.6799, 0.0506], ["S", 0.8273, 0.3466, 0.9904], ["S", 0.8287, 0.3464, 0.1131], ["Mo", 0.3293, 0.0137, 0.0506], ["S", 0.9959, 0.6783, 0.9885], ["S", 0.9969, 0.6816, 0.1124], ["Mo", 0.1624, 0.1791, 0.0504], ["S", 0.8285, 0.8462, 0.9876], ["S", 0.8297, 0.8483, 0.1112], ["Mo", 0.3275, 0.5112, 0.0506], ["S", 0.9967, 0.1798, 0.9887], ["S", 0.9953, 0.1784, 0.1122], ["Mo", 0.496, 0.848, 0.0507], ["S", 0.1617, 0.512, 0.989], ["S", 0.1624, 0.513, 0.1128], ["Mo", 0.4941, 0.3449, 0.0509], ["S", 0.1632, 0.0134, 0.9884], ["S", 0.1615, 0.0125, 0.112], ["Mo", 0.6627, 0.681, 0.0504], ["S", 0.3287, 0.3458, 0.9886], ["S", 0.3271, 0.3453, 0.1126], ["Mo", 0.8288, 0.0136, 0.0496], ["S", 0.4951, 0.6806, 0.9899], ["S", 0.4943, 0.6782, 0.1119], ["Mo", 0.6611, 0.1798, 0.051], ["S", 0.3293, 0.8469, 0.9888], ["S", 0.3301, 0.8477, 0.1124], ["Mo", 0.83, 0.5135, 0.0513], ["S", 0.4958, 0.1799, 0.9889], ["S", 0.4949, 0.1796, 0.113], ["Mo", 0.9962, 0.8466, 0.0497], ["S", 0.6619, 0.5131, 0.9902], ["S", 0.6631, 0.5151, 0.1123], ["Mo", 0.9954, 0.3456, 0.0511], ["S", 0.6618, 0.0147, 0.9882], ["S", 0.6632, 0.0146, 0.1121], ["Al", 0.0753, 0.9097, 0.651], ["Al", 0.8537, 0.0909, 0.3408], ["O", 0.6395, 0.2349, 0.4216], ["La", 0.8286, 0.962, 0.6917], ["O", 0.6081, 0.3901, 0.5096], ["O", 0.2353, 0.7754, 0.2344], ["O", 0.0091, 0.009, 0.5002], ["O", 0.9577, 0.3247, 0.8821], ["O", 0.1551, 0.7412, 0.7698], ["O", 0.1613, 0.3753, 0.5564], ["O", 0.4469, 0.7934, 0.5934], ["Al", 0.4264, 0.4102, 0.7626], ["O", 0.7597, 0.4863, 0.3618], ["O", 0.0294, 0.298, 0.7834], ["Al", 0.432, 0.7665, 0.488], ["O", 0.2679, 0.021, 0.4063], ["O", 0.949, 0.0281, 0.3037], ["La", 0.3942, 0.9813, 0.5743], ["O", 0.0241, 0.2166, 0.6614], ["O", 0.1463, 0.8646, 0.529], ["Al", 0.6084, 0.7821, 0.5837], ["Al", 0.2632, 0.8553, 0.72], ["O", 0.7816, 0.9275, 0.5943], ["La", 0.1932, 0.8049, 0.4412], ["O", 0.7814, 0.7767, 0.7482], ["O", 0.3397, 0.0247, 0.7516], ["Al", 0.9144, 0.8607, 0.284], ["O", 0.5688, 0.2158, 0.8077], ["O", 0.7912, 0.7304, 0.3296], ["O", 0.2567, 0.5545, 0.6537], ["O", 0.6154, 0.8299, 0.2161], ["La", 0.8809, 0.7716, 0.547], ["O", 0.299, 0.785, 0.3351], ["La", 0.1902, 0.1026, 0.3415], ["O", 0.4308, 0.4704, 0.4667], ["La", 0.1225, 0.5809, 0.5827], ["Al", 0.5767, 0.5327, 0.5088], ["O", 0.2172, 0.4944, 0.3531], ["La", 0.9259, 0.1777, 0.5733], ["La", 0.8242, 0.4857, 0.4542], ["O", 0.3329, 0.1499, 0.5239], ["O", 0.6181, 0.8901, 0.8251], ["O", 0.2559, 0.6502, 0.504], ["O", 0.0556, 0.8346, 0.3069], ["La", 0.9639, 0.3697, 0.7119], ["O", 0.8447, 0.0054, 0.4048], ["Al", 0.4382, 0.2194, 0.2584], ["La", 0.3901, 0.7296, 0.8038], ["O", 0.2047, 0.8588, 0.6543], ["O", 0.9143, 0.0023, 0.8295], ["O", 0.3484, 0.5128, 0.7729], ["O", 0.9345, 0.7482, 0.8462], ["O", 0.5366, 0.3837, 0.2257], ["La", 0.2518, 0.3278, 0.637], ["La", 0.6805, 0.0762, 0.4643], ["La", 0.1944, 0.427, 0.4628], ["O", 0.9111, 0.5711, 0.5401], ["Al", 0.6853, 0.3978, 0.8111], ["O", 0.1194, 0.0424, 0.6014], ["Al", 0.9028, 0.6557, 0.3492], ["O", 0.698, 0.156, 0.5462], ["La", 0.6798, 0.2639, 0.3314], ["O", 0.211, 0.5893, 0.8577], ["O", 0.0507, 0.9828, 0.7083], ["La", 0.0643, 0.9363, 0.7961], ["O", 0.9391, 0.2143, 0.478], ["Al", 0.9909, 0.103, 0.4482], ["O", 0.8436, 0.4237, 0.7847], ["Al", 0.3865, 0.1339, 0.8088], ["O", 0.9318, 0.3801, 0.6111], ["O", 0.5108, 0.16, 0.6265], ["La", 0.498, 0.9106, 0.2668], ["O", 0.5847, 0.7341, 0.6599], ["Al", 0.3567, 0.6644, 0.3549], ["O", 0.3288, 0.2556, 0.8016], ["O", 0.7669, 0.1319, 0.7249], ["La", 0.5772, 0.1663, 0.7101], ["O", 0.602, 0.8087, 0.5064], ["O", 0.0349, 0.4979, 0.4235], ["O", 0.7274, 0.6487, 0.4699], ["La", 0.6917, 0.5911, 0.6892], ["O", 0.0127, 0.5811, 0.3182], ["La", 0.7202, 0.7438, 0.8374], ["O", 0.7329, 0.3953, 0.6802], ["La", 0.805, 0.1267, 0.8234], ["O", 0.2837, 0.0108, 0.8577], ["O", 0.4724, 0.5883, 0.8676], ["O", 0.9189, 0.2764, 0.3423], ["O", 0.8337, 0.7759, 0.2268], ["Al", 0.1506, 0.7446, 0.2957], ["Al", 0.4159, 0.7169, 0.6602], ["Al", 0.1589, 0.0319, 0.5346], ["O", 0.4078, 0.8287, 0.7087], ["O", 0.5058, 0.6992, 0.3175], ["La", 0.1958, 0.3767, 0.8467], ["O", 0.1528, 0.2079, 0.4169], ["O", 0.533, 0.1315, 0.2562], ["O", 0.4304, 0.7198, 0.419], ["La", 0.7139, 0.3563, 0.5879], ["O", 0.608, 0.4889, 0.7819], ["O", 0.74, 0.4599, 0.8761], ["O", 0.6161, 0.619, 0.5711], ["La", 0.0029, 0.5834, 0.8464], ["La", 0.6199, 0.6335, 0.2529], ["Al", 0.0426, 0.4549, 0.3565], ["O", 0.9068, 0.761, 0.6375], ["O", 0.435, 0.2531, 0.3269], ["O", 0.4413, 0.39, 0.6938], ["La", 0.6654, 0.7479, 0.4055], ["O", 0.2581, 0.1219, 0.2437], ["O", 0.4373, 0.9306, 0.4849], ["La", 0.4267, 0.2446, 0.4453], ["O", 0.6749, 0.033, 0.3298], ["O", 0.9693, 0.7204, 0.4124], ["H", 0.5676, 0.3764, 0.1905], ["H", 0.2193, 0.0936, 0.2086], ["H", 0.1926, 0.7656, 0.2002], ["H", 0.6979, 0.874, 0.1939], ["H", 0.4668, 0.6119, 0.9041], ["H", 0.2855, 0.0298, 0.895], ["H", 0.9405, 0.3196, 0.9196], ["H", 0.6817, 0.443, 0.9066]]}, "structure_after_r2scan": {"lattice_angstrom": [[11.0, 0.0, 0.0], [-5.5, 9.526, 0.0], [0.0, 0.0, 25.13]], "sites_fractional": [["Mo", 0.1127, 0.6898, 0.0467], ["S", 0.7807, 0.3568, 0.9862], ["S", 0.7791, 0.3567, 0.1102], ["Mo", 0.2798, 0.0243, 0.0457], ["S", 0.9462, 0.6883, 0.984], ["S", 0.9478, 0.6918, 0.1091], ["Mo", 0.1137, 0.1901, 0.047], ["S", 0.7806, 0.8581, 0.9835], ["S", 0.7817, 0.8577, 0.1073], ["Mo", 0.2794, 0.5242, 0.0462], ["S", 0.9477, 0.1906, 0.9855], ["S", 0.9468, 0.1887, 0.1096], ["Mo", 0.4467, 0.8578, 0.0462], ["S", 0.111, 0.5222, 0.985], ["S", 0.1147, 0.5248, 0.1096], ["Mo", 0.447, 0.3577, 0.0464], ["S", 0.1132, 0.0245, 0.9836], ["S", 0.1132, 0.0224, 0.1084], ["Mo", 0.6129, 0.6923, 0.046], ["S", 0.2797, 0.3571, 0.9842], ["S", 0.2809, 0.358, 0.1087], ["Mo", 0.7803, 0.0239, 0.0465], ["S", 0.4453, 0.6919, 0.9843], ["S", 0.4454, 0.6907, 0.1081], ["Mo", 0.6136, 0.1903, 0.0471], ["S", 0.279, 0.8557, 0.9839], ["S", 0.2798, 0.8586, 0.1078], ["Mo", 0.7813, 0.5243, 0.0474], ["S", 0.4488, 0.192, 0.984], ["S", 0.4455, 0.19, 0.1083], ["Mo", 0.9473, 0.8565, 0.0457], ["S", 0.6148, 0.525, 0.9853], ["S", 0.6136, 0.5266, 0.1084], ["Mo", 0.9468, 0.3566, 0.0483], ["S", 0.6143, 0.0252, 0.9841], ["S", 0.6132, 0.023, 0.1091], ["Al", 0.0902, 0.9113, 0.6567], ["Al", 0.8817, 0.0913, 0.3394], ["O", 0.6567, 0.2334, 0.4192], ["La", 0.8371, 0.9728, 0.6954], ["O", 0.6227, 0.3885, 0.5076], ["O", 0.2628, 0.7735, 0.2323], ["O", 0.0237, 0.994, 0.5017], ["O", 0.9418, 0.3344, 0.8821], ["O", 0.1668, 0.7308, 0.7733], ["O", 0.1725, 0.367, 0.5586], ["O", 0.4472, 0.7735, 0.5982], ["Al", 0.4255, 0.3855, 0.7685], ["O", 0.779, 0.4859, 0.3544], ["O", 0.0248, 0.3081, 0.7826], ["Al", 0.4522, 0.7611, 0.4862], ["O", 0.2884, 0.0101, 0.4055], ["O", 0.9753, 0.0287, 0.3009], ["La", 0.4133, 0.9729, 0.5765], ["O", 0.0184, 0.2071, 0.664], ["O", 0.1652, 0.8573, 0.5352], ["Al", 0.615, 0.7691, 0.5875], ["Al", 0.2808, 0.8499, 0.7258], ["O", 0.7846, 0.9202, 0.6011], ["La", 0.2021, 0.7974, 0.4459], ["O", 0.7954, 0.7903, 0.7548], ["O", 0.3596, 0.0157, 0.7605], ["Al", 0.9375, 0.8612, 0.2793], ["O", 0.5896, 0.2164, 0.8188], ["O", 0.8171, 0.732, 0.3255], ["O", 0.2561, 0.5359, 0.6583], ["O", 0.6062, 0.7913, 0.209], ["La", 0.8949, 0.7629, 0.5524], ["O", 0.3269, 0.7805, 0.3323], ["La", 0.2133, 0.0928, 0.3408], ["O", 0.4446, 0.4668, 0.4675], ["La", 0.1436, 0.5703, 0.5805], ["Al", 0.5917, 0.5321, 0.5091], ["O", 0.2413, 0.495, 0.3588], ["La", 0.9318, 0.1678, 0.5725], ["La", 0.8374, 0.484, 0.4514], ["O", 0.3461, 0.1402, 0.526], ["O", 0.6266, 0.8984, 0.8302], ["O", 0.2757, 0.6419, 0.5], ["O", 0.0761, 0.8273, 0.3013], ["La", 0.9622, 0.3769, 0.7073], ["O", 0.8681, 0.0, 0.4027], ["Al", 0.458, 0.2077, 0.2541], ["La", 0.4036, 0.7132, 0.8082], ["O", 0.2257, 0.8691, 0.6617], ["O", 0.9438, 0.0412, 0.8343], ["O", 0.3457, 0.4855, 0.7802], ["O", 0.9662, 0.7751, 0.8526], ["O", 0.5576, 0.3746, 0.2219], ["La", 0.2479, 0.3082, 0.6438], ["La", 0.6939, 0.0696, 0.4612], ["La", 0.2056, 0.4129, 0.4633], ["O", 0.9315, 0.5696, 0.5365], ["Al", 0.6949, 0.4016, 0.818], ["O", 0.1278, 0.0375, 0.6045], ["Al", 0.9273, 0.6545, 0.3449], ["O", 0.7133, 0.1541, 0.542], ["La", 0.6982, 0.2587, 0.3295], ["O", 0.2242, 0.5779, 0.8645], ["O", 0.0674, 0.9939, 0.7119], ["La", 0.0925, 0.9666, 0.8006], ["O", 0.9566, 0.2005, 0.4776], ["Al", 0.0096, 0.0894, 0.4487], ["O", 0.8487, 0.4353, 0.786], ["Al", 0.4072, 0.121, 0.8185], ["O", 0.9437, 0.376, 0.609], ["O", 0.5316, 0.1601, 0.6256], ["La", 0.5247, 0.9018, 0.2671], ["O", 0.5846, 0.7111, 0.663], ["Al", 0.3837, 0.6637, 0.3568], ["O", 0.3317, 0.2304, 0.8094], ["O", 0.7598, 0.1429, 0.7251], ["La", 0.5749, 0.1991, 0.7106], ["O", 0.6135, 0.798, 0.5124], ["O", 0.0467, 0.4909, 0.424], ["O", 0.745, 0.6479, 0.4714], ["La", 0.7102, 0.5989, 0.6967], ["O", 0.0401, 0.5794, 0.3177], ["La", 0.7553, 0.7819, 0.8442], ["O", 0.7514, 0.4118, 0.6767], ["La", 0.7941, 0.1402, 0.8204], ["O", 0.303, 0.9983, 0.8669], ["O", 0.5234, 0.6019, 0.8768], ["O", 0.9437, 0.2755, 0.3413], ["O", 0.8453, 0.7801, 0.2226], ["Al", 0.1773, 0.741, 0.2939], ["Al", 0.4177, 0.6972, 0.6645], ["Al", 0.1731, 0.0235, 0.5387], ["O", 0.4111, 0.8032, 0.7152], ["O", 0.5285, 0.6895, 0.3179], ["La", 0.1729, 0.3497, 0.8463], ["O", 0.1727, 0.1936, 0.4173], ["O", 0.5537, 0.1212, 0.2516], ["O", 0.472, 0.7348, 0.4173], ["La", 0.7302, 0.3563, 0.5849], ["O", 0.608, 0.4748, 0.7841], ["O", 0.7455, 0.476, 0.8816], ["O", 0.6329, 0.6107, 0.5732], ["La", 0.0211, 0.5958, 0.8441], ["La", 0.6382, 0.6177, 0.2568], ["Al", 0.0651, 0.4535, 0.3575], ["O", 0.9235, 0.7597, 0.6441], ["O", 0.4546, 0.2446, 0.3219], ["O", 0.437, 0.3476, 0.7012], ["La", 0.6971, 0.7476, 0.4041], ["O", 0.2783, 0.1135, 0.2389], ["O", 0.4528, 0.9235, 0.4862], ["La", 0.439, 0.2363, 0.448], ["O", 0.7027, 0.0314, 0.3269], ["O", 0.9844, 0.7192, 0.4088], ["H", 0.5944, 0.3708, 0.1875], ["H", 0.2348, 0.0796, 0.2048], ["H", 0.2247, 0.784, 0.1994], ["H", 0.704, 0.8352, 0.1983], ["H", 0.4693, 0.6187, 0.9032], ["H", 0.3043, 0.0229, 0.9036], ["H", 0.9098, 0.3395, 0.9173], ["H", 0.6809, 0.5029, 0.8968]]}, "definitions": "The barrier for holes is the channel's valence edge less the insulator's, and that for electrons is the insulator's conduction edge less the channel's. By our own rule, the glass's valence edge passes over one filled level for every 20 anions, which in oxides usually puts it 0.2 to 0.7 eV under the highest, and with nitrogen can put it further. Its conduction edge passes over up to as many empty levels that are spread over fewer than ten atoms.", "run_times": ["r²SCAN and HSE06 on the channel in our DFT code, 2 runs (3 to 12 atoms): 8 to 30 s each on 16 vCPUs (AMD EPYC, Intel Xeon).", "melt, quench and vibrations of the glass with PET-MAD, 6 runs (100 atoms): 806 to 864 s each on 4 vCPUs (Intel Xeon).", "r²SCAN relaxation of the glass in our DFT code, 6 runs (100 atoms): 93 to 363 s each on 16 vCPUs (AMD EPYC, Intel Xeon).", "levels of the glass in our DFT code, once with HSE06 and twice with dielectric-dependent PBE0, 6 runs (100 atoms): 216 to 385 s each on 16 vCPUs (AMD EPYC).", "melt and quench of the film with PET-MAD, 16 runs (122 atoms): 1,519 to 2,433 s each on 4 vCPUs (AMD EPYC).", "relaxation of the sheet on the film with PET-MAD and D3, 16 runs (158 atoms): 473 to 673 s each on 4 vCPUs (AMD EPYC).", "r²SCAN+rVV10 relaxation of the stack in our DFT code, 16 runs (158 atoms): 81 to 330 s each on 16 vCPUs (AMD EPYC, Intel Xeon)."]}